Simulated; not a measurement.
{"material": "A free film of polar orthorhombic (Pca2₁) ZrO2 with (111) faces, 2 layers of cations thick, at its crystal's own lattice, with 4 × (H2O taken up) on each face of the cell, with 1 × (H⁺ taken off on the polarisation's positive face and H⁺ added on its negative one) in the cell", "series": ["A free film of polar orthorhombic (Pca2₁) ZrO2 with (111) faces, at its crystal's own lattice, with 4 × (H2O taken up) on each face of the cell, with 1 × (H⁺ taken off on the polarisation's positive face and H⁺ added on its negative one) in the cell. What changes is the thickness.", "A free film of a compound in the phase polar orthorhombic (Pca2₁) with (111) faces, 2 layers of cations thick, at its crystal's own lattice, with 4 × (H2O taken up) on each face of the cell, with 1 × (H⁺ taken off on the polarisation's positive face and H⁺ added on its negative one) in the cell. What changes is the compound.", "A free film of polar orthorhombic (Pca2₁) ZrO2 with (111) faces, 2 layers of cations thick, at its crystal's own lattice, with 4 × (H2O taken up) on each face of the cell. What changes is what cancels the polarisation's bound charge."], "method": "Plane-wave PAW DFT in VASP 6.6.1, with static nuclei and a 600 eV cutoff, on a neutral periodic film of Zr8O24H16 with 14 Å of vacuum and a dipole correction. It was cut from the crystal's r²SCAN+rVV10 structure (indexed on a cell of 5.273, 5.062 and 5.085 Å at 90.0°, 90.0° and 90.0°), with a face of 7.175 × 7.310 Å at 60.8°. Energies are on a 1×2 k-mesh that is shifted off Γ. Levels are on a 2×2 one with Γ, which can miss a band's edge, and so are HSE06's energies, as differences from r²SCAN+rVV10's. One-shot HSE06 is HSE06's energy and levels on r²SCAN+rVV10's orbitals, without self-consistency. There is no vibrational energy, substrate or electrode. The learned potential PET-MAD, with an electrostatic term of ours, relaxed 1565 arrangements of a face on 1 cut of the crystal, with the inside held, and then 48 whole films. It also relaxed 6 starts made from the forms that like films take at another thickness or strain, in a smaller cell or in a like compound. With steps from PET-MAD, r²SCAN+rVV10 relaxed 6 structures, and this is the lowest that keeps the phase. The others ended +0.00, +0.01, +0.06, +0.06 and +0.09 eV from it. No larger cell was searched, and no other phase unless this film or a like one fell into it. Every atom was free, with no symmetry. The other functionals' values are single points on that structure and on its crystal's. By our own marks, a film keeps its phase if at most a twentieth of its middle layers' bonds break, as few are new, and as vectors they lie within 0.35 Å of the crystal's on average. A bond that moves by over 1.2 Å counts as broken.", "known_errors": ["We have no measured energy for this sort of ending.", "The crystals' ionisation energies in HSE06, one-shot or self-consistent, against 9 from photoemission on oxides and GaN: 7% off on average (our mark is 10%), and 3 are too large in size; the changes between them are 71% off (mark 50%), and 24 of 27 go the right way. This missed our marks.", "A search with twice the effort, from another seed, found a lower form, by over 0.02 J/m², in 3 of 34 films with an ending or moved ions that keep their phase. The largest gain was 0.09 J/m², or 8% of their mean surface energy.", "The records give the forms so found, but a film with no such start may have missed as much.", "With hydrogen on the faces, the levels depend on which of several nearly tied arrangements is lowest. In 33 of our first 94 watered films with several forms, those within 0.1 eV of each other differed by over 0.5 eV in the vacuum's step, and by up to 1.9 eV, or 30% of an ionisation energy.", "In PBEsol, Quantum ESPRESSO's energies for each area differ from VASP's by 1.1% on average, in 82 of our bare films.", "On average over the 319 of our bare ZrO2 films that had both, one-shot HSE06 differs from self-consistent HSE06 by 0.2% in the energy for each area, +0.05 eV (+0.6%) in the ionisation energy and +0.12 eV (+2.4%) in the gap."], "doubts": ["Some of these results are doubtful; see the notes after them."], "thickness_at_the_crystal's_density_nm": 0.59, "r²SCAN+rVV10_phase": "Of the 31 bonds that its middle has as cut, it has broken 0, and it has made 0 new. As vectors they lie 0.10 Å from the crystal's. The coordination there is 6.7. So it keeps its phase.", "energies": {"about": "The film's energy over that of its crystal and the gases, for the area of its two faces, so it's their mean. The cell takes up 8 H2O, as free molecules at 0 K.", "surface_energy_J_per_m2": {"r²SCAN+rVV10": -0.302, "r²SCAN": -0.325, "PBEsol": -0.399, "LDA": -0.716, "one-shot HSE06": -0.19, "HSE06": -0.197}, "the_compound's_usual_phase": "monoclinic (P2₁/c)", "the_film's_energy_over_that_phase's_crystal_and_the_gases_meV_per_cation": {"r²SCAN+rVV10": -181.0, "r²SCAN": -182.3, "PBEsol": -232.4, "LDA": -471.0, "one-shot HSE06": -73.1, "HSE06": -78.1}, "its_own_crystal's_part_of_that_meV_per_cation": {"r²SCAN+rVV10": 34.8, "r²SCAN": 50.0, "PBEsol": 52.3, "LDA": 40.1, "one-shot HSE06": 62.4, "HSE06": 62.7}, "coverage": "8.74 × (H2O taken up) per nm²", "energy_of_the_change_from_the_bare_film_eV": {"for": "the whole cell", "r²SCAN+rVV10": -10.022, "r²SCAN": -8.885, "PBEsol": -8.964, "LDA": -12.135, "one-shot HSE06": -7.549, "HSE06": -7.585, "methods_agree_on_the_sign": "yes"}}, "r²SCAN+rVV10_stress": {"about": "The film's stress beyond its crystal's, as the mean of its two faces. It's positive where a face would shrink, and x is along the cell's first axis.", "surface_stress_N_per_m": {"xx": 0.71, "yy": 0.76, "xy": 0.03}}, "r²SCAN+rVV10_polarisation": {"the_crystal's_bound_charge_by_formal_charges": "0.91 e on each face of the cell (32 μC/cm²), positive on the bottom", "opposite_charge_of_the_moved_ions_e": 1, "cations'_mean_shift_against_the_anions_along_x_y_and_the_normal_A": {"in_the_crystal": [0.205, -0.115, -0.169], "in_the_film's_middle": [0.21, -0.135, -0.183]}, "about_that_shift": "The film's is only rough, and can be about 0.1 Å off. It's taken from the anions that are bonded to its middle cations, so it weighs them unevenly and takes in the next layers too."}, "levels_eV": {"the_top's_vacuum_over_the_bottom's": {"r²SCAN+rVV10": -0.65, "r²SCAN": -0.64, "PBEsol": -0.62, "LDA": -0.63, "HSE06": -0.68}, "about_the_edges": "Against the vacuum beside each face. The film's own edges are its last filled and first empty levels, wherever in the film they lie. The crystal's edges are those of the bulk, placed by the mean potential at the middle layers' cations, so they leave out surface states and confinement.", "the_film's_own_edges": {"r²SCAN+rVV10": {"top": {"ionisation_energy": 5.57, "electron_affinity": 0.99}, "bottom": {"ionisation_energy": 6.22, "electron_affinity": 1.64}, "gap": 4.58}, "one-shot HSE06": {"top": {"ionisation_energy": 6.35, "electron_affinity": 0.53}, "bottom": {"ionisation_energy": 7.0, "electron_affinity": 1.18}, "gap": 5.82}, "HSE06": {"top": {"ionisation_energy": 6.31, "electron_affinity": 0.61}, "bottom": {"ionisation_energy": 6.99, "electron_affinity": 1.29}, "gap": 5.7}}, "the_crystal's_edges": {"r²SCAN+rVV10": {"top": {"ionisation_energy": 5.54, "electron_affinity": 1.16}, "bottom": {"ionisation_energy": 6.19, "electron_affinity": 1.8}, "gap": 4.39}, "one-shot HSE06": {"top": {"ionisation_energy": 6.29, "electron_affinity": 0.68}, "bottom": {"ionisation_energy": 6.94, "electron_affinity": 1.33}, "gap": 5.6}, "HSE06": {"top": {"ionisation_energy": 6.26, "electron_affinity": 0.76}, "bottom": {"ionisation_energy": 6.94, "electron_affinity": 1.44}, "gap": 5.5}}, "change_in_the_crystal's_ionisation_energy_from_the_bare_film_as_the_faces'_mean": {"r²SCAN+rVV10": -1.38, "one-shot HSE06": -1.39, "HSE06": -1.39, "methods_agree_on_the_sign": "yes"}}, "r²SCAN+rVV10_structure": {"about": "Coordinations are Hoppe's effective ones, with their weighted bond lengths. An anion's charge is Bader's, with its hydrogens'. A face's anions are those down to 1.2 Å under its outer layer of cations.", "space_group_within_0.05_A": "P1", "its_cut_leaves_two_like_faces": false, "the_crystal": {"coordination": 6.8, "bond_A": 2.148, "bader_charge_e": 2.68, "anions": ["4 O on 3 cations at 2.12 Å, -1.33 e", "4 O on 4 cations at 2.19 Å, -1.35 e"]}, "layers_of_cations_from_the_top": {"coordination": [6.6, 6.7], "bond_A": [2.147, 2.154], "bader_charge_e": [2.68, 2.68]}, "spacings_between_them_A": [2.964], "their_changes_from_the_crystal's_percent": [-0.1], "each_face's_anions_and_any_foreign_ones_inside": {"top": ["4 O on 3 cations at 2.13 Å, -1.32 e", "2 O on 4 cations at 2.18 Å, -1.34 e", "1 OH on 1 cation at 2.19 Å, -0.69 e", "2 OH on 2 cations at 2.23 Å, -0.71 e", "1 OH2 on 0 cations, -0.02 e", "2 OH2 on 1 cation at 2.36 Å, -0.00 e"], "bottom": ["4 O on 3 cations at 2.14 Å, -1.32 e", "2 O on 4 cations at 2.17 Å, -1.34 e", "2 OH on 1 cation at 2.12 Å, -0.68 e", "1 OH on 2 cations at 2.19 Å, -0.70 e", "2 OH2 on 1 cation at 2.31 Å, -0.01 e"]}, "cell_A": [[7.175, 0.0, 0.0], [3.572, 6.378, 0.0], [0.0, 0.0, 24.2]], "fractional_positions": {"H": "0.6713 0.4698 0.7112; 0.5844 0.4798 0.6489; 0.9127 0.2000 0.6488; 0.7976 0.5945 0.6385; 0.1399 0.1106 0.6249; 0.2814 0.6354 0.6213; 0.7871 0.8038 0.6107; 0.2945 0.3675 0.5987; 0.6372 0.1605 0.5952; 0.0392 0.0698 0.3254; 0.6049 0.4410 0.3166; 0.4351 0.7652 0.3095; 0.8529 0.4973 0.3083; 0.0638 0.5228 0.3082; 0.5454 0.2753 0.2932; 0.0141 0.8008 0.2888", "O": "0.7178 0.4441 0.6734; 0.0272 0.0748 0.6307; 0.8665 0.6499 0.6133; 0.4171 0.5210 0.6095; 0.2354 0.2894 0.5792; 0.6976 0.0334 0.5733; 0.2982 0.9044 0.5505; 0.7768 0.3703 0.5469; 0.1060 0.7001 0.5327; 0.6548 0.7376 0.5020; 0.1148 0.2254 0.4877; 0.4830 0.3127 0.4873; 0.9061 0.0000 0.4556; 0.3695 0.7054 0.4394; 0.9713 0.5839 0.4362; 0.4420 0.0373 0.4287; 0.7788 0.3867 0.4085; 0.3136 0.3982 0.3816; 0.7737 0.9027 0.3695; 0.1240 0.0186 0.3585; 0.5641 0.6663 0.3280; 0.0045 0.4221 0.3176; 0.6562 0.2838 0.3137; 0.1330 0.6851 0.3068", "Zr": "0.9788 0.0403 0.5323; 0.9674 0.5181 0.5268; 0.4581 0.5837 0.5233; 0.4422 0.0630 0.5169; 0.6467 0.7199 0.4074; 0.6347 0.1998 0.4056; 0.1232 0.2711 0.4026; 0.1138 0.7377 0.3938"}}, "notes_on_the_results": {"doubts": ["Its polar shift is only rough, and can be off by up to 40% of the crystal's. It's taken from its middle cations' bonded anions alone, as the film is too thin or too rearranged for their whole cages.", "Some of its molecules are on no cation, and can turn at little cost, so its levels and the vacuum's step are those of just one of many nearly tied arrangements."]}, "run_times": ["a crystal's r²SCAN+rVV10 relaxation in VASP, with steps from PET-MAD, 2 runs (12 atoms): 274 to 1,361 s each on 16 vCPUs (AMD EPYC).", "a search of the faces with the learned potential PET-MAD, 5 runs (24 to 48 atoms): 145 to 1,225 s each on 16 vCPUs (AMD EPYC, Intel Xeon).", "a film's r²SCAN+rVV10 relaxation in VASP, with steps from PET-MAD, 6 runs (48 atoms): 391 to 932 s each on 16 vCPUs (AMD EPYC, Intel Xeon).", "relaxations with the learned potential PET-MAD, 3 runs (24 to 48 atoms): 35 to 52 s each on 8 vCPUs (AMD EPYC, Intel Xeon).", "a film's single points in VASP, in r²SCAN+rVV10, r²SCAN, PBEsol and the LDA, with Bader's charges by critic2 (48 atoms): 654 s on 16 vCPUs (AMD EPYC).", "a film's one-shot HSE06 single point in VASP, after one in r²SCAN+rVV10, 2 runs (24 to 48 atoms): 232 to 726 s each on 16 vCPUs (AMD EPYC, Intel Xeon).", "a film's HSE06 single point in VASP, after one in r²SCAN+rVV10 (48 atoms): 3,487 s on 32 vCPUs (AMD EPYC).", "a crystal's single points in VASP, in r²SCAN+rVV10, r²SCAN, PBEsol and the LDA, with Bader's charges by critic2 (12 atoms): 209 s on 8 vCPUs (Intel Xeon).", "a crystal's one-shot HSE06 single point in VASP, after one in r²SCAN+rVV10, 3 runs (12 atoms): 171 to 297 s each on 8 vCPUs (AMD EPYC).", "a crystal's HSE06 single point in VASP, after one in r²SCAN+rVV10, 3 runs (12 atoms): 880 to 1,197 s each on 32 vCPUs (AMD EPYC, Intel Xeon).", "a crystal's single points in VASP, in r²SCAN+rVV10, r²SCAN, PBEsol and the LDA, with Bader's charges by critic2, 2 runs (12 atoms): 179 to 240 s each on 16 vCPUs (AMD EPYC).", "a film's r²SCAN+rVV10 relaxation in VASP, with steps from PET-MAD, 2 runs (24 atoms): 394 to 417 s each on 8 vCPUs (AMD EPYC).", "a film's single points in VASP, in r²SCAN+rVV10, r²SCAN, PBEsol and the LDA, with Bader's charges by critic2 (24 atoms): 487 s on 8 vCPUs (AMD EPYC).", "a film's HSE06 single point in VASP, after one in r²SCAN+rVV10 (24 atoms): 1,560 s on 16 vCPUs (AMD EPYC).", "a molecule's r²SCAN+rVV10 relaxation in VASP, and its single points in the other functionals (3 atoms): 457 s on 16 vCPUs (AMD EPYC)."]}